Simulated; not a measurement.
{"formula": "Zr5Ga6", "space_group": "Cmmm", "property": "optical response and colour of a metal", "method": {"name": "r²SCAN", "program": "dft", "known_error": "In our tests on 21 metals, its reflectance near 633 nm missed the measured one by 4 percentage points in the median, but by 19 to 28 in copper, TiN and AuAl₂, and in an earlier test by 38 in VN."}, "notes": ["The spectrum is that of independent particles, without local fields or spin–orbit coupling. The free electrons' damping isn't calculated, but taken as 0.1 eV. The transitions between bands are smeared by 0.1 eV, and their lifetimes, which would smooth peaks and dips, are left out.", "A reflectance is a flat surface's at normal incidence, and the colour is that of its mirror reflection in daylight. They and ε are means over polarisations. The film is free-standing and has that mean ε, and the sunlight is AM1.5G. The sphere is far smaller than the wavelength, and a value for a range is a mean over photon energy.", "The lowest plasmon is taken as the first energy at which ε₁ rises through zero with an ε₂ under 2, or under 5 if that zero is sharp. The strongest peak of energy loss can lie far higher. Over 8 eV ε₁ often grazes zero, so the plasmon can be many eV wide, and another zero could have counted. Its energy hasn't been tested against measurement."], "structure": {"cell": {"a": 3.87, "b": 27.686, "c": 3.876}, "sites": [["Zr", "2a", 0, 0, 0], ["Zr", "4i", 0, 0.3812, 0], ["Zr", "4j", 0, 0.1964, 0.5], ["Ga", "4i", 0, 0.2794, 0], ["Ga", "4j", 0, 0.0952, 0.5], ["Ga", "4j", 0, 0.4578, 0.5]], "relaxed_in": "r²SCAN", "starting_structure": "a calculated one from the Alexandria database"}, "values": {"unscreened_plasma_energy_of_free_electrons_eV": 3.39, "least_unscreened_plasma_energy_over_polarisations_eV": 2.6, "polarisation_of_plasmon_and_onset": "along a", "lowest_plasmon_eV": 15.72, "interband_onset_eV": null, "reflectance_percent": {"450 nm": 43, "550 nm": 44, "633 nm": 48, "650 nm": 49}, "permittivity_at_633_nm": {"ε1": 2.7, "ε2": 16}, "interband_ε2": {"0.5 eV": 42, "0.75 eV": 29, "1 eV": 23, "1.25 eV": 24, "1.5 eV": 22, "2 eV": 15, "3 eV": 12, "5 eV": 11}, "colour_CIELAB": {"L*": 73, "a*": 2, "b*": 2, "C*": 3}, "sunlight_absorbed_by_an_opaque_piece_percent": 49, "daylight_through_a_10_nm_film_percent": 30, "width_of_hyperbolic_range_eV": 0.0, "absorption_of_a_small_sphere_in_water_um2_per_um3": {"400 to 700 nm": 15, "700 to 1350 nm": 5.8}, "mean_interband_ε2_from_800_to_2500_nm": 27}, "ground_state": {"method": "r²SCAN", "program": "dft", "energy_above_hull_meV_per_atom": 22, "magnetic_order": "none"}, "notes_on_the_results": {"notes": ["The free electrons' plasma energy is 3.39 eV (4.4 along a, 2.6 along b and 2.9 along c). The plasmon is given for light polarised along a, where the crystal conducts best. That polarisation's ε₁ first rises through zero at 0.91 eV, but with an ε₂ of 25 that is too damped to count as a plasmon. The lowest zero that is sharp, or has little loss, is the plasmon at 15.72 eV.", "For light polarised along a, the ε₂ of the transitions between bands is already over 1 at 0.3 eV, the lowest energy that is looked at, so no onset is given. A clear window, in which it stays under 1 just above the plasmon, is looked for only where the plasmon lies under 5 eV.", "At 633 nm, by axis, ε is −1.3 + 15i along a, 2.5 + 16i along b and 6.9 + 17i along c. Depending on the polarisation, it reflects 51% along a, 48% along b and 46% along c, a contrast of 5 points.", "The absorption of a small sphere of it in water has no strong, clear peak between 0.5 and 5 eV, but rises to 43 μm² per μm³ by 5 eV. The sphere's plasmon needs ε₁ near −3.5 and a small ε₂.", "From 5.35 eV to 5.89 eV, ε₁ is negative for one polarisation and positive for another, and that is the widest of several such stretches. But to count as hyperbolic it has to be larger in size than ε₂ in both, and no such range is 0.05 eV wide. Within that stretch it comes nearest at 5.49 eV, where ε is −2.6 + 13i along a, 2.5 + 13i along b and −0.19 + 11i along c."]}, "run_times": {"this_property": ["r²SCAN single point with independent-particle optics (11 atoms, 495 k-points, 86 empty bands, k·p interpolation between the k-points): 6.4 min on 16 vCPUs (Intel Xeon)."]}}